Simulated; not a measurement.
{"formula": "AuSb2", "space_group": "Pnnm", "property": "Bader charges", "method": {"name": "r²SCAN+rVV10, with Bader's analysis of the density", "program": "our DFT code", "known_error": "In our tests on over 100 crystals, our DFT code's and VASP's mean charges of an element differed by 0.01 e in the median, and by about 0.3 e at most, in perchlorates, where our DFT code's match a calculation with all the electrons."}, "notes": ["A Bader charge is not an oxidation state: in a salt it's usually smaller, and in an alloy it also counts how the atoms share the space.", "Our own script averages the atoms' charges, and gives any maximum of the density on a bond between two like atoms of a non-metal or metalloid to those atoms.", "Electrons between the atoms, as in an electride, count as an atom's unless the density has a maximum there.", "The values leave out spin–orbit coupling."], "caution": "The crystal's structure or ground state is in some doubt; see the notes after the results.", "values": {"mean_charges_e": {"Au": -0.68, "Sb": 0.34}, "mean_basin_volumes_Å3": {"Au": 24.2, "Sb": 27.1}}, "structure": {"cell": {"a": 5.424, "b": 6.733, "c": 4.294}, "sites": [["Au", "2a", 0, 0, 0], ["Sb", "4g", 0.2131, 0.3721, 0]], "relaxed_in": "r²SCAN+rVV10", "starting_structure": "a calculated one from the Alexandria database"}, "ground_state": {"method": "r²SCAN+rVV10", "program": "our DFT code", "energy_above_hull_meV_per_atom": 25, "magnetic_order": "none"}, "notes_on_the_results": {"notes": ["The remaining notes are on the crystal's structure and ground state.", "The crystal lies 25 meV per atom above another structure of this formula, a measured one (COD 9016730) in space group Pa-3."]}, "run_times": {"this_property": ["Our DFT code, r²SCAN+rVV10 single point with Bader charges (6 atoms, 560 k-points): 37 s on 4 vCPUs (Intel Xeon)."]}}